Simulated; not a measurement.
{"formula": "Fr2NiH4", "space_group": "P4_2/mnm", "property": "spin–orbit splittings at the band edges", "method": {"name": "r²SCAN with spin–orbit coupling", "program": "dft", "known_error": "In our tests on 11 semiconductors with no atom heavier than tellurium, r²SCAN's split-off energies were typically 5% under the measured ones (in Carrier and Wei, arXiv:cond-mat/0403409), while its gaps are usually too narrow, and its spin splittings have had only one test against measurement (Sakano et al., arXiv:1205.3005)."}, "notes": ["The bands, and so the gap, were made self-consistent with spin–orbit coupling, with no atom moved.", "The crystal has an inversion, which with time reversal keeps every level twofold, so no band's spins are split.", "The remaining notes are on the crystal's structure and ground state.", "Nearly all the compounds of Fr from which the hull is built are copies of like elements' compounds, so a missing competing phase is likelier than usual.", "The gap in r²SCAN is typically 20 to 30% too narrow, by our tests."], "structure": {"cell": {"a": 6.18, "c": 8.833}, "sites": [["Fr", "4d", 0, 0.5, 0.25], ["Ni", "2a", 0, 0, 0], ["H", "4e", 0, 0, 0.1726], ["H", "4f", 0.1747, 0.1747, 0]], "relaxed_in": "r²SCAN", "starting_structure": "a guess, made by putting other elements into another crystal's structure, with its cell estimated from like compounds, by learned potentials and a fit to DFT's volumes"}, "values": {"r²SCAN_gap_without_the_coupling_eV": 2.0, "r²SCAN_gap_with_the_coupling_eV": 1.98, "valence_top_at": "Γ", "conduction_bottom_at": "Γ", "valence_spin_splitting_meV": 0, "valence_spin_splitting_coefficient_α_eV_Å": 0, "conduction_spin_splitting_meV": 0, "conduction_spin_splitting_coefficient_α_eV_Å": 0}, "ground_state": {"method": "r²SCAN", "program": "dft", "energy_above_hull_meV_per_atom": 0, "magnetic_order": "none"}, "notes_on_the_results": {"notes": ["Without the coupling, neither edge is a threefold level that lies clear of the other bands, so no split-off energy is given."]}, "run_times": {"this_property": ["r²SCAN+SOC single point with band energies (14 atoms, 36 k-points, with a search for the band edges over many further k-points): 4.7 min on 16 vCPUs (Intel Xeon)."]}}